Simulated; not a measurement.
{"formula": "CsRbY2Se4", "space_group": "P-6m2", "property": "spin–orbit splittings at the band edges", "method": {"name": "r²SCAN with spin–orbit coupling", "program": "dft", "known_error": "In our tests on 11 semiconductors with no atom heavier than tellurium, r²SCAN's split-off energies were typically 5% under the measured ones (in Carrier and Wei, arXiv:cond-mat/0403409), while its gaps are usually too narrow, and its spin splittings have had only one test against measurement (Sakano et al., arXiv:1205.3005)."}, "notes": ["The bands, and so the gap, were made self-consistent with spin–orbit coupling, with no atom moved.", "Coordinates of k are in the reciprocal axes of the conventional cell.", "The remaining notes are on the crystal's structure and ground state.", "The gap in r²SCAN+rVV10 is typically 20 to 30% too narrow, by our tests."], "structure": {"cell": {"a": 4.204, "c": 16.207}, "sites": [["Cs", "1a", 0, 0, 0], ["Rb", "1d", "1/3", "2/3", 0.5], ["Y", "2i", "2/3", "1/3", 0.2564], ["Se", "2g", 0, 0, 0.3526], ["Se", "2h", "1/3", "2/3", 0.1602]], "relaxed_in": "r²SCAN+rVV10", "starting_structure": "a calculated one from the Open Quantum Materials Database"}, "values": {"r²SCAN_gap_without_the_coupling_eV": 2.31, "r²SCAN_gap_with_the_coupling_eV": 2.17, "valence_top_at": "near k = (0, 0, 0.33)", "conduction_bottom_at": "M", "valence_spin_splitting_meV": 0, "valence_spin_splitting_coefficient_α_eV_Å": "under 0.05", "conduction_spin_splitting_meV": 0, "conduction_spin_splitting_coefficient_α_eV_Å": "under 0.05"}, "ground_state": {"method": "r²SCAN+rVV10", "program": "dft", "energy_above_hull_meV_per_atom": 0, "magnetic_order": "none"}, "notes_on_the_results": {"notes": ["Without the coupling, neither edge is a threefold level that lies clear of the other bands, so no split-off energy is given.", "Spins at the valence edge: the band's two branches lie within 1 meV of each other. Near A they have no splitting that is linear in k, or one with a coefficient under 0.05 eV Å.", "Spins at the conduction edge: the band's two branches lie within 1 meV of each other. Near M they have no splitting that is linear in k, or one with a coefficient under 0.05 eV Å."]}, "run_times": {"this_property": ["r²SCAN single point, 2 runs (8 atoms): 14 s (72 k-points) and 20 s (243 k-points) on 4 vCPUs (Intel Xeon).", "r²SCAN single point with band energies, 2 runs (8 atoms, 72 k-points): 15 s (bands at 15 k-points) and 32 s (bands at 48 k-points) on 4 vCPUs (Intel Xeon).", "r²SCAN+SOC single point with band energies (8 atoms, 72 k-points, with a search for the band edges over many further k-points): 38 s on 16 vCPUs (Intel Xeon).", "Together these used 16 vCPU-minutes."]}}